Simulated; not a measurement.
{"formula": "Co2ZnGa", "space_group": "P4/mmm", "property": "electric field gradients and quadrupole couplings", "method": {"name": "r²SCAN", "program": "dft", "known_error": "In our tests on 74 crystals, none a known magnet or with a U, 83 quadrupole couplings lay typically 10% from the measured ones, but small ones can be far off, and in four salts with nearly degenerate d orbitals Fe's Mössbauer splittings were mostly 1.6 to 3 times too large."}, "notes": ["The gradients are for atoms at rest. Vzz is the tensor's principal value of largest size. A coupling is the size of eQVzz/h, for the isotope's tabulated quadrupole moment Q (Stone, IAEA, INDC(NDS)-0833, 2021).", "The gradients are those of the magnetic state, whose order, uneven filling of the orbitals or slight distortion can give a site a gradient or an asymmetry that the structure's symmetry forbids. Where it makes a site's atoms differ, the largest is given. An NQR line leaves out the hyperfine field of that order, which would split it.", "The remaining notes are on the crystal's structure and ground state.", "r²SCAN puts the magnetic metals Cr, Fe and Co too low in energy beside many of their compounds, so one that has been made can seem unstable, most of all where that element is among its competing phases.", "r²SCAN can give a metal moments that are too large, or that the real one lacks, and can choose the wrong order."], "caution": "Some of these results are doubtful; see the notes after them.", "values": {"sites": {"Co": {"Vzz_1e21_V_per_m2": 0.11, "asymmetry": 0.67, "isotope": "59Co", "quadrupole_coupling_size_MHz": 1.13, "highest_NQR_line_MHz": 0.231}, "Zn": {"Vzz_1e21_V_per_m2": 0.92, "asymmetry": 0.8, "isotope": "67Zn", "quadrupole_coupling_size_MHz": 2.72, "highest_NQR_line_MHz": 0.743}, "Ga": {"Vzz_1e21_V_per_m2": 1.09, "asymmetry": 0.13, "Vzz_axis": "at right angles to c", "isotope": "69Ga", "quadrupole_coupling_size_MHz": 4.52, "highest_NQR_line_MHz": 2.27}}}, "structure": {"cell": {"a": 2.896, "c": 5.623}, "sites": [["Co", "2g", 0, 0, 0.2548], ["Zn", "1c", 0.5, 0.5, 0], ["Ga", "1d", 0.5, 0.5, 0.5]], "relaxed_in": "r²SCAN", "starting_structure": "a calculated one from the Open Quantum Materials Database"}, "ground_state": {"method": "r²SCAN", "program": "dft", "energy_above_hull_meV_per_atom": 62, "magnetic_order": "antiferromagnetic"}, "notes_on_the_results": {"notes": ["By Löwdin's projections, Ga's p orbital along the axis of Vzz holds 0.83 electrons, and the two across it 0.94 each on average. These counts move charge from anions to cations, so they compare only between sites with like neighbours, and to about 0.03 electron. In our tests an imbalance of under 0.2 electron followed the gradient poorly.", "At Co and Zn, a coarser mesh of k-points may change the gradient by up to a quarter, or by 0.04 × 10²¹ V/m² where it is small.", "The remaining notes are on the crystal's structure and ground state.", "Another structure of this formula, one from the Materials Project in space group I4/mmm, lies 13 meV per atom below the crystal.", "In its magnetic order, a distortion strains the crystal by up to 3.0%, which is averaged out in the structure that is given."]}, "run_times": {"this_property": ["r²SCAN single point with electric field gradients, 2 runs (8 atoms, spin-polarised): 66 s (1,920 k-points) and 2.2 min (4,320 k-points) on 16 vCPUs (AMD EPYC).", "r²SCAN single point (8 atoms, 2,304 k-points, spin-polarised): 94 s on 16 vCPUs (AMD EPYC).", "Together these used 78 vCPU-minutes."]}}